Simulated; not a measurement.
{"formula": "Y2Ni4IrAs3", "space_group": "P-4m2", "property": "orbital make-up of the electronic states", "method": {"name": "r²SCAN, with Löwdin's projections of the states", "program": "our DFT code", "known_error": "In our tests on 61 crystals, our DFT code and VASP agreed within 0.05 eV on a centre and 1 point on a share nine times in ten, but another choice of orbitals often changes a share by 10 to 60% of itself, and typically moves a centre by 0.1 eV, or by 0.3 for an early metal's d and 0.7 for a metal's p."}, "notes": ["Our DFT code projects the states on free atoms' orbitals, made orthogonal by Löwdin's method, and our own script averages over energy, so counts and shares are approximate.", "A shell's centre is the mean energy of the middle 80% of its filled states, over all its element's atoms, and its marks are the means around their 10% and 90% points. Its count includes its share of the bonds, so a formally empty shell has one too.", "Energies are from the Fermi level, and states are counted down to −12 eV, or −17 for Y 4d, As 4s and As 4p. A shell may have gaps between its marks, so its centre is a mean and needn't be a level. Weight in a distant band can pull a mark far out, and the centre too.", "Densities of states are of both spins, and are converged to about 5%, except beside narrow peaks and in dips. Those at the Fermi level are averaged over about 0.1 eV, so beside a steep edge they take in its tail.", "The rest of the states lies in shells that aren't named, such as most elements' outer s, or in no orbital, as between the atoms. Most metals' empty p shells aren't projected on, so their neighbours' counts and shares take in part of that weight.", "The d shell of Y is wide enough to take in part of the neighbours' states, so its weight in the filled states and at the Fermi level can be too high.", "These states are calculated without spin–orbit coupling, which would split Ir 5d."], "structure": {"cell": {"a": 3.964, "c": 9.977}, "sites": [["Y", "2g", 0, 0.5, 0.2478], ["Ni", "1a", 0, 0, 0], ["Ni", "1b", 0.5, 0.5, 0], ["Ni", "2g", 0, 0.5, 0.643], ["Ir", "1c", 0.5, 0.5, 0.5], ["As", "1d", 0, 0, 0.5], ["As", "2g", 0, 0.5, 0.8712]], "relaxed_in": "r²SCAN", "starting_structure": "a calculated one from the Alexandria database"}, "values": {"filled_shells": {"Y 4d": {"electrons_per_atom": 2.2, "centre_eV": -3.05, "lower_mark_eV": null, "upper_mark_eV": -0.5}, "Ni 3d": {"electrons_per_atom": 8.8, "centre_eV": -2.17, "lower_mark_eV": -4.1, "upper_mark_eV": -0.7}, "Ir 5d": {"electrons_per_atom": 8.1, "centre_eV": -2.86, "lower_mark_eV": -5.2, "upper_mark_eV": -0.5}, "As 4s": {"electrons_per_atom": 1.6, "centre_eV": -12.38, "lower_mark_eV": -13.1, "upper_mark_eV": -8.2}, "As 4p": {"electrons_per_atom": 3.8, "centre_eV": -4.72, "lower_mark_eV": -6.5, "upper_mark_eV": -1.7}}, "states_at_the_fermi_level_per_eV_per_atom": 0.77, "mean_states_per_eV_per_atom_in_ranges_from_the_fermi_level": {"−1.5 to 0 eV": 0.92, "−0.3 to 0 eV": 0.87, "0 to 0.3 eV": 0.66, "0 to 1.5 eV": 0.44}, "shares_at_the_fermi_level_percent": {"Ni 3d": 45, "Ir 5d": 17, "Y 4d": 16, "As 4p": 15, "As 4s": 1, "the rest": 6}, "states_at_the_fermi_level_per_eV_per_atom_of_its_element": {"Y 4d": 0.6, "Ni 3d": 0.86, "Ir 5d": 1.35, "As 4s": 0.033, "As 4p": 0.39}}, "ground_state": {"method": "r²SCAN", "program": "our DFT code", "energy_above_hull_meV_per_atom": 113, "magnetic_order": "none"}, "notes_on_the_results": {"notes": ["Part of Y 4d lies far down, among the s bands, which pull its lower mark down to −8.8 eV, so that isn't given as a value.", "Within 1.5 eV of the Fermi level the density of states, per eV and atom and averaged over about 0.1 eV, is highest (1.75) at the lower end of that range. Within 1.5 eV of the Fermi level it is lowest (0.24) at the upper end of that range."]}, "run_times": {"this_property": ["Our DFT code, r²SCAN single point with density of states (10 atoms, 324 k-points, 2,023-point k-mesh for the density of states): 49 s on 16 vCPUs (Intel Xeon)."]}}